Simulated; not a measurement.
{"material": "amorphous Si₇₀N₃₀ at 2.450 g/cm³", "family": "covalent amorphous films", "design": {"base": "Si", "second": "N", "second_percent": 30, "third": null, "third_percent": 0, "fourth": null, "fourth_percent": 0, "packing": 94}, "nominal_atomic_percent": {"N": 30.0, "Si": 70.0}, "method": "One cell of this glass, which learned potentials quenched from the melt and DFT then relaxed. One cell's values scatter about the glass's. Springs hindered gas molecules from forming while it was hot, and where there is Si they also hinder any O from bonding to C or H. The density is an input. So fast a quench leaves far more dangling bonds than a real film has, and the composition may really crystallise or unmix. VASP then calculated the cells in r²SCAN+rVV10 at one k-point, without spin. A cell counts as relaxed if no force is over 0.15 eV/Å. A learned potential proposes how the ions follow a strain or a field, and directions in which it slides are pinned. That can leave one cell's modulus a fifth too high. The moduli are Voigt's averages, an upper bound. Neighbours are counted within 0.4 Å of the sum of their covalent radii but not across four-membered rings, and their means are over the atoms other than hydrogen. The mean bond length averages each kind of bond's median, and leaves out bonds to hydrogen. The formation energy is from the elements' crystals and molecules, whose runs had their own cutoff and k-meshes, with no correction. The electrons' responses are plain r²SCAN's. The spectrum is of independent electrons on a finer mesh, with the empty bands raised by HSE06's shift. The index is at 633 nm, from ε∞ in a finite field, with that spectrum's dispersion. A defect's absorption can pull a cell's index below √ε∞.", "check_against_measurements": {"summary": "Against measurements on deposited films, at their measured densities, this method's mean error, and its root-mean-square error in a change, were: Young's modulus 15% high and 31% (9 cases, and 4 with no value); index 31% high and 76% (10 cases, and 7 with no value); dielectric constant κ 4% low and 23% (13 cases, and 1 with no value). Over amorphous materials of all sorts, they were 1% high and 2% for 50 bond lengths, and 1% high and 13% for 53 coordination numbers. The index did no better than predicting no change. No formation energy or thermal conductivity was compared.", "properties": {"Young's modulus": {"bar": "missed, with an error in a change of 31%, against a bar of 22% and 143% for predicting no change", "least_change_taken_as_resolved": "37%"}, "dielectric constant κ": {"bar": "missed, with an error in a change of 23%, against a bar of 15% and 40% for predicting no change", "least_change_taken_as_resolved": "27%"}, "mean bond length": {"bar": "missed, with an error in a change of 2.7% among films, against a bar of 2% and 22% for predicting no change", "least_change_taken_as_resolved": "4%"}, "mean coordination number": {"bar": "missed, with an error in a change of 13% (15% among films), against a bar of 10% and 69% for predicting no change", "least_change_taken_as_resolved": "17%"}}, "failed": {"refractive index": "an error in a change of 76%, against a bar of 3.5% and 18% for predicting no change"}}, "atoms_in_the_cell": {"N": 30, "Si": 70}, "density_g_per_cm3": 2.45, "youngs_modulus_gpa": 142.651, "mean_coordination": 3.66, "mean_bond_length_angstrom": 2.07, "formation_energy_ev_per_atom": -0.367, "pressure_gpa": -2.06, "bulk_modulus_gpa": 84.747, "shear_modulus_gpa": 58.489, "hse06_gap_between_levels_at_gamma_ev": 0.938, "failures": ["It gave no response to a field. Its ε∞ was very uneven or far too large, as a level in the gap can make it, and is left out."], "structure_from_the_learned_potential": {"cubic_cell_side_angstrom": 11.738, "positions_angstrom": {"N": [[1.078, 0.43, 5.068], [10.801, 11.219, 3.349], [11.415, 1.041, 0.35], [3.501, 1.504, 3.964], [11.063, 10.889, 6.879], [11.249, 9.896, 0.815], [1.456, 3.082, 1.572], [10.851, 2.181, 2.797], [1.487, 0.356, 2.36], [0.095, 9.01, 8.184], [1.622, 11.48, 8.628], [3.669, 1.497, 0.984], [1.408, 10.417, 11.154], [10.812, 11.281, 9.829], [5.644, 2.351, 7.308], [2.896, 1.683, 6.858], [10.099, 1.333, 5.379], [2.664, 8.922, 9.146], [2.07, 8.154, 1.256], [0.149, 1.661, 7.389], [4.832, 6.123, 3.966], [3.949, 3.916, 2.464], [3.914, 11.124, 10.529], [3.349, 4.021, 11.313], [3.72, 3.916, 8.359], [4.517, 1.933, 9.996], [1.687, 2.551, 9.42], [3.947, 3.915, 5.432], [0.476, 7.887, 10.73], [6.557, 10.963, 8.356]], "Si": [[0.906, 8.978, 0.251], [7.691, 7.964, 8.491], [3.796, 8.662, 1.162], [6.184, 7.154, 4.353], [0.602, 4.651, 1.645], [6.313, 4.646, 9.634], [4.514, 0.81, 11.317], [7.89, 6.063, 5.587], [11.331, 4.705, 11.327], [3.734, 5.695, 5.272], [2.468, 10.55, 9.826], [11.459, 0.626, 6.118], [0.771, 11.167, 3.66], [9.737, 1.595, 0.017], [3.268, 3.083, 9.832], [7.043, 11.067, 6.691], [5.13, 6.775, 0.726], [0.975, 5.846, 8.076], [4.236, 10.256, 2.858], [8.073, 5.417, 10.976], [4.332, 3.039, 3.935], [3.522, 10.147, 5.668], [2.764, 0.741, 5.399], [3.126, 3.16, 1.097], [1.118, 7.995, 9.112], [9.876, 7.564, 5.467], [11.732, 10.724, 8.47], [7.279, 0.383, 9.454], [9.958, 0.968, 3.709], [4.543, 6.825, 7.112], [8.198, 9.035, 6.464], [10.284, 3.87, 2.699], [11.508, 9.225, 6.475], [4.167, 5.651, 2.44], [1.648, 6.759, 4.538], [7.687, 0.705, 3.177], [0.405, 3.837, 9.337], [9.183, 2.577, 6.215], [10.804, 6.898, 10.91], [11.659, 5.833, 5.862], [4.051, 2.998, 6.932], [5.899, 9.435, 8.933], [9.414, 7.007, 1.067], [3.207, 0.586, 2.439], [9.331, 6.423, 9.232], [7.266, 8.269, 2.604], [4.283, 5.45, 10.728], [6.579, 11.459, 11.599], [8.617, 4.082, 4.49], [6.506, 10.401, 3.303], [6.685, 6.017, 7.68], [9.55, 8.139, 3.125], [4.981, 9.82, 11.092], [0.462, 1.658, 1.775], [6.908, 1.726, 6.262], [5.858, 9.414, 5.319], [3.282, 5.603, 8.551], [6.685, 2.611, 4.071], [11.631, 11.21, 11.399], [10.126, 10.177, 2.09], [7.269, 7.626, 0.262], [1.545, 9.146, 4.793], [9.613, 0.85, 9.574], [1.964, 6.585, 2.193], [9.333, 3.873, 0.499], [1.671, 1.402, 8.113], [8.455, 11.735, 1.145], [3.855, 8.951, 7.811], [10.571, 2.546, 8.149], [5.965, 2.328, 9.056]]}}, "structure_relaxed_by_dft": {"cubic_cell_side_angstrom": 11.738, "positions_angstrom": {"N": [[1.054, 0.454, 5.058], [10.78, 11.216, 3.335], [11.423, 1.026, 0.351], [3.477, 1.538, 3.968], [11.058, 10.903, 6.872], [11.261, 9.887, 0.805], [1.45, 3.084, 1.588], [10.83, 2.171, 2.788], [1.485, 0.35, 2.374], [0.078, 9.027, 8.191], [1.603, 11.504, 8.619], [3.665, 1.503, 0.993], [1.4, 10.394, 11.104], [10.793, 11.288, 9.83], [5.628, 2.369, 7.33], [2.879, 1.709, 6.861], [10.084, 1.331, 5.376], [2.659, 8.94, 9.062], [2.094, 8.167, 1.257], [0.133, 1.679, 7.391], [4.851, 6.12, 3.96], [3.947, 3.937, 2.468], [3.9, 11.138, 10.505], [3.336, 4.044, 11.325], [3.712, 3.935, 8.369], [4.506, 1.956, 10.014], [1.664, 2.584, 9.422], [3.947, 3.939, 5.439], [0.503, 7.857, 10.725], [6.514, 10.991, 8.394]], "Si": [[0.923, 8.972, 0.234], [7.702, 7.956, 8.475], [3.815, 8.712, 1.206], [6.239, 7.094, 4.343], [0.613, 4.664, 1.648], [6.276, 4.678, 9.626], [4.508, 0.819, 11.32], [7.901, 6.007, 5.616], [11.311, 4.69, 11.343], [3.752, 5.715, 5.273], [2.468, 10.558, 9.782], [11.45, 0.648, 6.115], [0.749, 11.168, 3.664], [9.732, 1.558, 0.045], [3.25, 3.1, 9.84], [7.073, 11.077, 6.749], [5.129, 6.814, 0.712], [0.972, 5.86, 8.053], [4.243, 10.262, 2.997], [8.135, 5.354, 10.867], [4.333, 3.056, 3.943], [3.514, 10.171, 5.536], [2.747, 0.751, 5.403], [3.121, 3.175, 1.107], [1.117, 7.994, 9.085], [9.894, 7.449, 5.489], [11.718, 10.754, 8.468], [7.266, 0.4, 9.491], [9.933, 0.964, 3.71], [4.54, 6.835, 7.106], [8.287, 9.072, 6.467], [10.279, 3.862, 2.711], [11.464, 9.236, 6.496], [4.19, 5.665, 2.428], [1.676, 6.786, 4.53], [7.668, 0.683, 3.19], [0.386, 3.875, 9.324], [9.149, 2.555, 6.228], [10.806, 6.899, 10.877], [11.701, 5.763, 5.817], [4.039, 3.019, 6.944], [5.898, 9.426, 8.941], [9.407, 7.126, 1.036], [3.208, 0.601, 2.456], [9.385, 6.404, 9.176], [7.303, 8.232, 2.599], [4.242, 5.489, 10.721], [6.555, 11.436, 11.614], [8.602, 4.055, 4.501], [6.556, 10.344, 3.39], [6.655, 6.02, 7.672], [9.574, 8.105, 3.163], [4.937, 9.821, 11.081], [0.459, 1.653, 1.778], [6.876, 1.711, 6.287], [6.151, 9.241, 5.407], [3.26, 5.627, 8.54], [6.672, 2.591, 4.088], [11.632, 11.199, 11.382], [10.132, 10.146, 2.09], [7.301, 7.539, 0.194], [1.492, 9.162, 4.821], [9.586, 0.85, 9.582], [1.988, 6.596, 2.184], [9.318, 3.821, 0.49], [1.656, 1.428, 8.111], [8.431, 11.686, 1.164], [3.875, 8.975, 7.738], [10.547, 2.537, 8.165], [5.954, 2.361, 9.077]]}}, "run_times": ["melt and quenches on learned NEPs in LAMMPS, and an anneal on PET-MAD-S 1.6, 6 runs (100 atoms): 3,527 to 4,687 s each on 4 vCPUs (AMD EPYC).", "r²SCAN+rVV10 relaxation in VASP, 6 runs (100 atoms): 649 to 1,143 s each on 16 vCPUs (AMD EPYC).", "r²SCAN response to a field in VASP, 3 runs (100 atoms): 1,635 to 2,442 s each on 16 vCPUs (AMD EPYC).", "r²SCAN+rVV10 force constants in VASP, 3 runs (100 atoms): 531 to 884 s each on 16 vCPUs (AMD EPYC).", "r²SCAN+rVV10 elastic constants in VASP, 6 runs (100 atoms): 870 to 2,268 s each on 16 vCPUs (AMD EPYC).", "HSE06 levels in VASP, 4 runs (100 atoms): 92 to 138 s each on 16 vCPUs (AMD EPYC).", "r²SCAN optical spectrum in VASP, 4 runs (100 atoms): 573 to 886 s each on 16 vCPUs (AMD EPYC).", "r²SCAN response to a field in VASP, with no result: 6,929 s on 16 vCPUs (AMD EPYC)."]}